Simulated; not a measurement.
{"formula": "NaPu4O12", "space_group": "C2/m", "property": "relaxed structure and formation energy", "method": {"name": "r²SCAN", "program": "dft", "known_error": "On compounds of Pa to Cm in our tests, with or without rVV10, it missed over 50 measured formation enthalpies by 0.07 to 0.08 eV per atom and 147 volumes by 2.2% on average."}, "notes": ["A learned potential took the relaxation's first steps, and DFT finished it. No distortion of lower symmetry was looked for, except any that an order of spins or orbitals brings, so the crystal may be unstable against one.", "The values with spin–orbit coupling rest on a further run, with no atom moved and the spins started along c. All the others leave it out. With Pa to Cm we haven't tested the coupling's effect on the formation energy against measurement, and it can differ much between functionals and between programs.", "The hull is built from a list of measured and predicted phases of these elements, in the same method. Most of those were relaxed by a learned potential and then loosely by DFT, which in a few left the potential's cell as it was.", "In our tests the cohesive energies of Th to Cm missed by up to 1 eV per atom.", "The density takes Pu's mass number as 244.", "A label such as Pu1 counts that element's sites, in the structure's order.", "The formation energy is relative to bcc Na, distorted δ-Pu (not its usual form, antiferromagnetic in r²SCAN, unlike the real metal) and O₂ molecules.", "Our list of phases has no other structure of this formula, so none was compared.", "A partly filled 5f shell has several states in r²SCAN, and a calculation can end in one that is up to 0.1 eV per atom above the lowest, with another gap and another ranking of the magnetic orders. An order of the 5f electrons can distort a crystal far more here than it really does: in our tests it strained a cubic one by 3.5%.", "The moments on plutonium are the spins alone, without the orbital moment, which opposes the spin and is usually as large or larger. The real moments on plutonium, and their order, may be quite different, or they may vanish.", "Plutonium has no stable isotope, so this crystal is radioactive.", "r²SCAN can give a metal moments that are too large, or that the real one lacks, and can choose the wrong order."], "caution": "Some of these results are doubtful; see the notes after them.", "values": {"formation_energy_eV_per_atom": -2.632, "energy_above_hull_meV_per_atom": 108, "cohesive_energy_eV_per_atom": 5.46, "band_gap_eV": 0.0, "states_at_fermi_level_per_eV_per_atom": 0.1, "unenhanced_sommerfeld_coefficient_mJ_per_K2_per_mol_of_atoms": 0.22, "density_g_per_cm3": 7.23, "volume_Å3_per_atom": 16.1, "magnetic_order": "ferromagnetic", "kind_of_order_is_decided_in_this_method": true, "net_moment_μB_per_formula_unit": 9.0, "formation_energy_with_spin_orbit_eV_per_atom": -2.723, "band_gap_with_spin_orbit_eV": 0.0, "states_at_fermi_level_with_spin_orbit_per_eV_per_atom": 0.12, "dimensions_of_bonding": 3, "is_polar": false, "nearest_neighbours_Å": {"Pu–O": 1.83, "Na–O": 2.34}, "neighbours": {"Na": "8 O (2 at 2.34, 2 at 2.44 and 4 at 2.82 Å) [distorted NaO₈ cube]", "Pu1": "6 O (2 at 1.88, 2 at 2.10 and 2 at 2.40 Å) [PuO₆ octahedron, uneven bonds]", "Pu2": "6 O (2 at 1.83, 2 at 2.11 and 2 at 2.33 Å, the nearest two 180° apart) [PuO₆ octahedron, uneven bonds, angles 86 to 94°]", "O1 and O2": "2 Pu at 2.10 to 2.11 Å (150 to 152° apart) and 1 Na at 2.34 to 2.44 Å", "O3": "2 Pu at 1.88 and 2.33 Å (155° apart) and 1 Na at 2.82 Å", "O4": "2 Pu at 1.83 and 2.40 Å (151° apart)"}, "shortest_distances_of_other_pairs_Å": {"Na–Pu": 3.49}, "lowest_mixture_of_other_formulas": [{"formula": "PuO2", "space_group": "Fm-3m", "share_of_atoms": 0.529, "formation_energy_eV_per_atom": -3.581, "structure_is_from": "the Materials Project"}, {"formula": "Na2Pu2O7", "space_group": "P2_1/m", "share_of_atoms": 0.324, "formation_energy_eV_per_atom": -2.595, "structure_is_by_analogy": true}, {"formula": "O2", "space_group": "C2/m", "share_of_atoms": 0.147, "formation_energy_eV_per_atom": -0.028, "structure_is_from": "the Materials Project"}], "energy_above_that_mixture_meV_per_atom": 108}, "structure": {"cell": {"a": 11.364, "b": 8.133, "c": 8.185, "beta": 133.66}, "sites": [["Na", "2a", 0, 0, 0], ["Pu", "4e", 0.25, 0.25, 0], ["Pu", "4f", 0.25, 0.25, 0.5], ["O", "4i", 0.2153, 0, 0.0194], ["O", "4i", 0.2176, 0, 0.4104], ["O", "8j", 0.0261, 0.2786, 0.8222], ["O", "8j", 0.2051, 0.2037, 0.671]], "relaxed_in": "r²SCAN", "before_relaxation": {"source": "a calculated one from the Alexandria database", "space_group": "Immm", "cell": {"a": 8.152, "b": 8.227, "c": 8.233}, "sites": [["Na", "2a", 0, 0, 0], ["Pu", "8k", 0.25, 0.25, 0.25], ["O", "8l", 0, 0.2794, 0.2787], ["O", "8m", 0.2107, 0, 0.2371], ["O", "8n", 0.214, 0.255, 0]]}}, "notes_on_the_results": {"notes": ["The states at the Fermi level are averaged over about 0.1 eV. Its bands overlap so little that this average may be what gives it most of them, so they and the Sommerfeld coefficient are only rough.", "The crystal's relaxation began in space group Immm with 17 atoms in the primitive cell, and didn't keep that symmetry.", "Through its 8 O, Na shares edges with 8 Pu. Through its 6 O, each Pu shares edges with 2 Na, and corners with 6 Pu (Pu–O–Pu 150 to 155°).", "It has no gap, as the valence and conduction bands overlap, by at least 0.06 eV. r²SCAN puts the filled 5f levels of plutonium too high and the empty ones too low, which can close a gap, and then makes its magnetic order unreliable. Such salts are usually insulators, so the real crystal may well have a gap.", "With spin–orbit coupling it has no gap, as the valence and conduction bands, of both spins together, overlap by at least 0.08 eV. Without it there is none, as they overlap by at least 0.06 eV. The two overlaps come from different k-points, so a change in them needn't all be the coupling's."]}, "run_times": {"relaxation_and_ground_state": ["The learned potential PET-OMat, first guess at the structure, which DFT may not use (17 atoms): 7 s on 4 vCPUs (AMD EPYC).", "r²SCAN single point, 5 runs (17 atoms): from 34 s (108 k-points, light settings) to 2.6 min (96 k-points, spin-polarised, light settings) on 4 vCPUs (Intel Xeon), summing to 8.9 min.", "r²SCAN single point, 47 runs (spin-polarised): from 27 s (17 atoms, 108 k-points, light settings) to 9.8 min (68 atoms, 24 k-points, light settings) on 16 vCPUs, summing to 2.2 h.", "r²SCAN relaxation, 10 runs (spin-polarised): from 2.3 min (17 atoms, 180 k-points, 6 steps) to 56 min (34 atoms, 96 k-points, 19 steps) on 16 vCPUs, summing to 1.9 h.", "r²SCAN relaxation, 4 runs (17 atoms, 192 k-points, spin-polarised): from 39 min (28 steps) to 63 min (26 steps) on 32 vCPUs (Intel Xeon), summing to 3.2 h.", "r²SCAN relaxation, with its SCF unconverged, 3 runs (17 atoms, 192 k-points, spin-polarised): from 3.2 min to 8.7 min (3 steps) on 16 vCPUs (Intel Xeon), summing to 16 min.", "r²SCAN relaxation, stopped by an error (17 atoms, 192 k-points, spin-polarised): 4.1 min on 16 vCPUs (Intel Xeon).", "r²SCAN single point with band energies, 3 runs (17 atoms, 7×7×7 k-mesh, spin-polarised): from 3.3 min (bands at 5 k-points) to 3.8 min (bands at 30 k-points) on 16 vCPUs (Intel Xeon), summing to 11 min.", "r²SCAN single point with density of states (17 atoms, 80 k-points, 640-point k-mesh for the density of states, spin-polarised): 44 s on 16 vCPUs (AMD EPYC).", "r²SCAN+SOC single point with density of states (17 atoms, 80 k-points, 640-point k-mesh for the density of states): 13 min on 16 vCPUs (Intel Xeon).", "r²SCAN+SOC single point with band energies (17 atoms, 80 k-points, bands at 17 k-points): 5.0 min on 16 vCPUs (Intel Xeon).", "Together these used 182 vCPU-hours."]}}